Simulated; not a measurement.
{"formula": "BaTiO3", "space_group": "C222_1", "property": "infrared spectrum", "method": {"name": "r²SCAN, from the harmonic vibrations at Γ and the Born charges", "program": "dft", "known_error": "In our tests of r²SCAN on 200 measured infrared and Raman lines of 41 crystals, half of the frequencies were within 1.6% and nine in ten within 7%, soft ones worst, but no intensity was compared with a measurement."}, "notes": ["By symmetry, the optical modes are 21A, seen in Raman spectra alone; and 23B1 + 21B2 + 22B3, seen in both Raman and infrared spectra.", "Only a few kinds of bond are examined in naming a mode's motion, so it may also stretch others.", "The lines are at their harmonic, transverse frequencies, and a negative one is imaginary. Stability away from Γ wasn't calculated. Intensities are areas, averaged over directions and for a mole of the formula as it's written. A relative one has the largest as 100, and is null where symmetry forbids the line. Brackets give the direction of the field that is absorbed. Only the main shares of the kinetic energy are given.", "The remaining notes are on the crystal's structure and ground state.", "The crystal lies 6 meV per atom above another structure of this formula, a measured one (COD 9016624) in space group R3m.", "A real form can lie above another if it is made at high pressure or temperature. DFT can also misrank two forms, as r²SCAN puts rutile above anatase, and hcp Co above bcc.", "The gap in r²SCAN is typically 20 to 30% too narrow, by our tests."], "caution": "Some of these results are doubtful; see the notes after them.", "values": {"infrared_active_lines": 66, "strongest_line_cm-1": 107, "its_intensity_km_per_mol": 865, "total_intensity_km_per_mol": 7984, "highest_polar_longitudinal_frequency_cm-1": 780, "lines": [{"frequency_cm-1": -16, "symmetry": "B1 (∥ c)", "relative_intensity": 48, "raman_active": true, "kinetic_energy": "Ti 57%, Ba 34%"}, {"frequency_cm-1": 51, "symmetry": "B1 (∥ c)", "relative_intensity": 33, "raman_active": true, "kinetic_energy": "Ba 58%, Ti 22%, O 21%"}, {"frequency_cm-1": 68, "symmetry": "A", "relative_intensity": null, "raman_active": true, "kinetic_energy": "Ba 65%, Ti 24%"}, {"frequency_cm-1": 72, "symmetry": "A", "relative_intensity": null, "raman_active": true, "kinetic_energy": "Ba 81%"}, {"frequency_cm-1": 83, "symmetry": "B3 (∥ a)", "relative_intensity": 0, "raman_active": true, "kinetic_energy": "Ba 96%"}, {"frequency_cm-1": 95, "symmetry": "B2 (∥ b)", "relative_intensity": 0, "raman_active": true, "kinetic_energy": "Ba 93%"}, {"frequency_cm-1": 99, "symmetry": "B1 (∥ c)", "relative_intensity": 9, "raman_active": true, "kinetic_energy": "Ba 87%"}, {"frequency_cm-1": 100, "symmetry": "B3 (∥ a)", "relative_intensity": 0, "raman_active": true, "kinetic_energy": "Ba 82%"}, {"frequency_cm-1": 102, "symmetry": "A", "relative_intensity": null, "raman_active": true, "kinetic_energy": "Ba 99%"}, {"frequency_cm-1": 102, "symmetry": "B2 (∥ b)", "relative_intensity": 2, "raman_active": true, "kinetic_energy": "Ba 84%"}, {"frequency_cm-1": 107, "symmetry": "B1 (∥ c)", "relative_intensity": 100, "raman_active": true, "kinetic_energy": "O 47%, Ba 45%", "motion": "stretches Ti–O"}, {"frequency_cm-1": 111, "symmetry": "B3 (∥ a)", "relative_intensity": 0, "raman_active": true, "kinetic_energy": "Ba 96%"}, {"frequency_cm-1": 114, "symmetry": "B2 (∥ b)", "relative_intensity": 3, "raman_active": true, "kinetic_energy": "Ba 96%"}, {"frequency_cm-1": 118, "symmetry": "B1 (∥ c)", "relative_intensity": 11, "raman_active": true, "kinetic_energy": "Ba 83%"}, {"frequency_cm-1": 122, "symmetry": "B3 (∥ a)", "relative_intensity": 0, "raman_active": true, "kinetic_energy": "Ba 99%"}, {"frequency_cm-1": 123, "symmetry": "A", "relative_intensity": null, "raman_active": true, "kinetic_energy": "Ba 99%"}, {"frequency_cm-1": 137, "symmetry": "B1 (∥ c)", "relative_intensity": 26, "raman_active": true, "kinetic_energy": "Ba 52%, O 38%"}, {"frequency_cm-1": 142, "symmetry": "B1 (∥ c)", "relative_intensity": 12, "raman_active": true, "kinetic_energy": "Ti 42%, Ba 36%, O 22%"}, {"frequency_cm-1": 145, "symmetry": "B3 (∥ a)", "relative_intensity": 0, "raman_active": true, "kinetic_energy": "O 91%"}, {"frequency_cm-1": 145, "symmetry": "B1 (∥ c)", "relative_intensity": 1, "raman_active": true, "kinetic_energy": "O 95%"}, {"frequency_cm-1": 149, "symmetry": "B2 (∥ b)", "relative_intensity": 24, "raman_active": true, "kinetic_energy": "O 74%, Ba 21%"}, {"frequency_cm-1": 152, "symmetry": "B2 (∥ b)", "relative_intensity": 42, "raman_active": true, "kinetic_energy": "O 57%, Ba 32%"}, {"frequency_cm-1": 153, "symmetry": "B3 (∥ a)", "relative_intensity": 39, "raman_active": true, "kinetic_energy": "O 42%, Ba 41%, Ti 18%"}, {"frequency_cm-1": 160, "symmetry": "A", "relative_intensity": null, "raman_active": true, "kinetic_energy": "O 41%, Ba 33%, Ti 26%"}, {"frequency_cm-1": 161, "symmetry": "B1 (∥ c)", "relative_intensity": 0, "raman_active": true, "kinetic_energy": "O 47%, Ba 31%, Ti 22%"}, {"frequency_cm-1": 170, "symmetry": "A", "relative_intensity": null, "raman_active": true, "kinetic_energy": "O 75%, Ba 15%"}, {"frequency_cm-1": 172, "symmetry": "B1 (∥ c)", "relative_intensity": 8, "raman_active": true, "kinetic_energy": "O 86%"}, {"frequency_cm-1": 180, "symmetry": "B3 (∥ a)", "relative_intensity": 0, "raman_active": true, "kinetic_energy": "O 90%"}, {"frequency_cm-1": 187, "symmetry": "B2 (∥ b)", "relative_intensity": 2, "raman_active": true, "kinetic_energy": "O 93%"}, {"frequency_cm-1": 188, "symmetry": "B3 (∥ a)", "relative_intensity": 4, "raman_active": true, "kinetic_energy": "Ti 59%, O 35%"}, {"frequency_cm-1": 192, "symmetry": "A", "relative_intensity": null, "raman_active": true, "kinetic_energy": "O 73%, Ti 24%"}, {"frequency_cm-1": 206, "symmetry": "B3 (∥ a)", "relative_intensity": 0, "raman_active": true, "kinetic_energy": "Ti 55%, O 40%"}, {"frequency_cm-1": 212, "symmetry": "B2 (∥ b)", "relative_intensity": 50, "raman_active": true, "kinetic_energy": "O 50%, Ti 45%", "motion": "stretches Ti–O"}, {"frequency_cm-1": 224, "symmetry": "B2 (∥ b)", "relative_intensity": 16, "raman_active": true, "kinetic_energy": "Ti 59%, O 40%"}, {"frequency_cm-1": 229, "symmetry": "B1 (∥ c)", "relative_intensity": 0, "raman_active": true, "kinetic_energy": "O 100%"}, {"frequency_cm-1": 238, "symmetry": "B2 (∥ b)", "relative_intensity": 69, "raman_active": true, "kinetic_energy": "O 55%, Ti 42%"}, {"frequency_cm-1": 240, "symmetry": "A", "relative_intensity": null, "raman_active": true, "kinetic_energy": "O 60%, Ti 38%"}, {"frequency_cm-1": 240, "symmetry": "B1 (∥ c)", "relative_intensity": 52, "raman_active": true, "kinetic_energy": "O 65%, Ti 33%"}, {"frequency_cm-1": 246, "symmetry": "B3 (∥ a)", "relative_intensity": 4, "raman_active": true, "kinetic_energy": "O 64%, Ti 35%"}, {"frequency_cm-1": 258, "symmetry": "B2 (∥ b)", "relative_intensity": 24, "raman_active": true, "kinetic_energy": "Ti 51%, O 46%"}, {"frequency_cm-1": 269, "symmetry": "A", "relative_intensity": null, "raman_active": true, "kinetic_energy": "O 99%"}, {"frequency_cm-1": 273, "symmetry": "B3 (∥ a)", "relative_intensity": 5, "raman_active": true, "kinetic_energy": "O 97%"}, {"frequency_cm-1": 288, "symmetry": "B1 (∥ c)", "relative_intensity": 6, "raman_active": true, "kinetic_energy": "O 65%, Ti 34%"}, {"frequency_cm-1": 289, "symmetry": "B3 (∥ a)", "relative_intensity": 72, "raman_active": true, "kinetic_energy": "O 50%, Ti 48%", "motion": "stretches Ti–O"}, {"frequency_cm-1": 299, "symmetry": "A", "relative_intensity": null, "raman_active": true, "kinetic_energy": "O 77%, Ti 23%"}, {"frequency_cm-1": 303, "symmetry": "B1 (∥ c)", "relative_intensity": 9, "raman_active": true, "kinetic_energy": "O 53%, Ti 45%"}, {"frequency_cm-1": 309, "symmetry": "B2 (∥ b)", "relative_intensity": 8, "raman_active": true, "kinetic_energy": "O 79%, Ti 21%"}, {"frequency_cm-1": 317, "symmetry": "B3 (∥ a)", "relative_intensity": 45, "raman_active": true, "kinetic_energy": "O 78%, Ti 22%"}, {"frequency_cm-1": 327, "symmetry": "A", "relative_intensity": null, "raman_active": true, "kinetic_energy": "Ti 60%, O 40%", "motion": "stretches Ti–O"}, {"frequency_cm-1": 330, "symmetry": "A", "relative_intensity": null, "raman_active": true, "kinetic_energy": "O 71%, Ti 29%", "motion": "stretches Ti–O"}, {"frequency_cm-1": 332, "symmetry": "B1 (∥ c)", "relative_intensity": 1, "raman_active": true, "kinetic_energy": "O 56%, Ti 43%", "motion": "stretches Ti–O"}, {"frequency_cm-1": 336, "symmetry": "B2 (∥ b)", "relative_intensity": 0, "raman_active": true, "kinetic_energy": "O 67%, Ti 33%", "motion": "stretches Ti–O"}, {"frequency_cm-1": 350, "symmetry": "B3 (∥ a)", "relative_intensity": 2, "raman_active": true, "kinetic_energy": "O 79%, Ti 21%", "motion": "stretches Ti–O"}, {"frequency_cm-1": 367, "symmetry": "B1 (∥ c)", "relative_intensity": 0, "raman_active": true, "kinetic_energy": "Ti 51%, O 48%"}, {"frequency_cm-1": 385, "symmetry": "A", "relative_intensity": null, "raman_active": true, "kinetic_energy": "O 87%"}, {"frequency_cm-1": 389, "symmetry": "A", "relative_intensity": null, "raman_active": true, "kinetic_energy": "O 77%, Ti 23%"}, {"frequency_cm-1": 389, "symmetry": "B2 (∥ b)", "relative_intensity": 2, "raman_active": true, "kinetic_energy": "O 93%"}, {"frequency_cm-1": 391, "symmetry": "B1 (∥ c)", "relative_intensity": 3, "raman_active": true, "kinetic_energy": "O 97%"}, {"frequency_cm-1": 396, "symmetry": "B3 (∥ a)", "relative_intensity": 7, "raman_active": true, "kinetic_energy": "O 90%"}, {"frequency_cm-1": 415, "symmetry": "B3 (∥ a)", "relative_intensity": 0, "raman_active": true, "kinetic_energy": "O 96%"}, {"frequency_cm-1": 431, "symmetry": "B2 (∥ b)", "relative_intensity": 2, "raman_active": true, "kinetic_energy": "O 93%"}, {"frequency_cm-1": 431, "symmetry": "A", "relative_intensity": null, "raman_active": true, "kinetic_energy": "O 79%, Ti 20%"}, {"frequency_cm-1": 434, "symmetry": "B3 (∥ a)", "relative_intensity": 8, "raman_active": true, "kinetic_energy": "O 92%"}, {"frequency_cm-1": 435, "symmetry": "B1 (∥ c)", "relative_intensity": 1, "raman_active": true, "kinetic_energy": "O 87%"}, {"frequency_cm-1": 440, "symmetry": "B2 (∥ b)", "relative_intensity": 3, "raman_active": true, "kinetic_energy": "Ti 57%, O 43%"}, {"frequency_cm-1": 449, "symmetry": "B1 (∥ c)", "relative_intensity": 5, "raman_active": true, "kinetic_energy": "O 78%, Ti 22%"}, {"frequency_cm-1": 463, "symmetry": "B2 (∥ b)", "relative_intensity": 2, "raman_active": true, "kinetic_energy": "O 67%, Ti 33%"}, {"frequency_cm-1": 464, "symmetry": "B3 (∥ a)", "relative_intensity": 11, "raman_active": true, "kinetic_energy": "O 95%", "motion": "stretches Ti–O"}, {"frequency_cm-1": 466, "symmetry": "A", "relative_intensity": null, "raman_active": true, "kinetic_energy": "O 67%, Ti 32%"}, {"frequency_cm-1": 476, "symmetry": "A", "relative_intensity": null, "raman_active": true, "kinetic_energy": "O 91%", "motion": "stretches Ti–O"}, {"frequency_cm-1": 485, "symmetry": "B2 (∥ b)", "relative_intensity": 44, "raman_active": true, "kinetic_energy": "O 84%, Ti 16%", "motion": "stretches Ti–O"}, {"frequency_cm-1": 490, "symmetry": "B1 (∥ c)", "relative_intensity": 16, "raman_active": true, "kinetic_energy": "O 98%", "motion": "stretches Ti–O"}, {"frequency_cm-1": 492, "symmetry": "B3 (∥ a)", "relative_intensity": 0, "raman_active": true, "kinetic_energy": "O 70%, Ti 29%", "motion": "stretches Ti–O"}, {"frequency_cm-1": 495, "symmetry": "A", "relative_intensity": null, "raman_active": true, "kinetic_energy": "O 81%, Ti 19%", "motion": "stretches Ti–O"}, {"frequency_cm-1": 495, "symmetry": "B2 (∥ b)", "relative_intensity": 7, "raman_active": true, "kinetic_energy": "O 93%", "motion": "stretches Ti–O"}, {"frequency_cm-1": 496, "symmetry": "B1 (∥ c)", "relative_intensity": 6, "raman_active": true, "kinetic_energy": "O 85%", "motion": "stretches Ti–O"}, {"frequency_cm-1": 538, "symmetry": "B3 (∥ a)", "relative_intensity": 59, "raman_active": true, "kinetic_energy": "O 89%", "motion": "stretches Ti–O"}, {"frequency_cm-1": 552, "symmetry": "A", "relative_intensity": null, "raman_active": true, "kinetic_energy": "O 78%, Ti 21%", "motion": "stretches Ti–O"}, {"frequency_cm-1": 555, "symmetry": "B1 (∥ c)", "relative_intensity": 5, "raman_active": true, "kinetic_energy": "O 74%, Ti 26%", "motion": "stretches Ti–O"}, {"frequency_cm-1": 566, "symmetry": "B2 (∥ b)", "relative_intensity": 5, "raman_active": true, "kinetic_energy": "O 62%, Ti 38%", "motion": "stretches Ti–O"}, {"frequency_cm-1": 636, "symmetry": "A", "relative_intensity": null, "raman_active": true, "kinetic_energy": "O 90%", "motion": "stretches Ti–O"}, {"frequency_cm-1": 637, "symmetry": "B2 (∥ b)", "relative_intensity": 1, "raman_active": true, "kinetic_energy": "O 84%, Ti 16%", "motion": "stretches Ti–O"}, {"frequency_cm-1": 669, "symmetry": "B3 (∥ a)", "relative_intensity": 1, "raman_active": true, "kinetic_energy": "O 77%, Ti 22%", "motion": "stretches Ti–O"}, {"frequency_cm-1": 702, "symmetry": "B1 (∥ c)", "relative_intensity": 4, "raman_active": true, "kinetic_energy": "O 90%", "motion": "stretches Ti–O"}, {"frequency_cm-1": 750, "symmetry": "B2 (∥ b)", "relative_intensity": 0, "raman_active": true, "kinetic_energy": "O 86%", "motion": "stretches Ti–O"}, {"frequency_cm-1": 779, "symmetry": "B3 (∥ a)", "relative_intensity": 0, "raman_active": true, "kinetic_energy": "O 95%", "motion": "stretches Ti–O"}, {"frequency_cm-1": 790, "symmetry": "A", "relative_intensity": null, "raman_active": true, "kinetic_energy": "O 93%", "motion": "stretches Ti–O"}]}, "structure": {"cell": {"a": 5.764, "b": 9.914, "c": 13.987}, "sites": [["Ba", "4b", 0, 0.0009, 0.25], ["Ba", "8c", 0.0146, 0.3343, 0.0966], ["Ti", "4a", 0.0271, 0, 0], ["Ti", "8c", 0.0237, 0.3314, 0.8461], ["O", "4b", 0, 0.5208, 0.25], ["O", "8c", 0.0004, 0.1644, 0.9196], ["O", "8c", 0.2244, 0.2557, 0.7532], ["O", "8c", 0.2473, 0.0822, 0.0806], ["O", "8c", 0.2489, 0.0844, 0.4191]], "relaxed_in": "r²SCAN", "starting_structure": "a calculated one from the Materials Project"}, "ground_state": {"method": "r²SCAN", "program": "dft", "energy_above_hull_meV_per_atom": 6, "magnetic_order": "none"}, "notes_on_the_results": {"notes": ["The Born charges, as means over directions and each element's atoms, are 2.82 for Ba, 5.86 for Ti and −2.90 for O. A line's dipole needn't follow from the mean Born charges, since their principal values run from 4.69 to 7.00 for Ti and from −5.54 to −1.81 for O.", "The lowest vibration at Γ, at 16i cm⁻¹, is too near zero to tell whether the crystal would distort."]}, "run_times": {"this_property": ["r²SCAN DFPT Γ-point phonons, permittivity and Born charges with their ground state (30 atoms, 48 k-points, further k-points of its own for the field's response): 2.5 min on 16 vCPUs (AMD EPYC).", "r²SCAN DFPT Γ-point phonons with their ground state (30 atoms, 192 k-points): 8.7 min on 16 vCPUs (AMD EPYC).", "Together these used 3.0 vCPU-hours."]}}